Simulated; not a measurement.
{"material": "amorphous SiO₂/largely crystalline HfO₂ with an oxide layer of 50% Ca and 50% Ce, at 10.9×10¹⁴ cations/cm²", "family": "thinner and thicker dipole layers between amorphous silica and largely crystalline hafnia", "design": {"dopant": "Ca", "codopant": "Ce", "share": 50, "cations": 12}, "added_cations_1e14_per_cm2": {"Ca": 5.44, "Ce": 5.44}, "method": "Learned potentials made this structure. NEP89 quenched the two films, and PET-MAD relaxed them, and then, with every mass set to 25 u, melted the middle of the stack at 5000 K, held it at 3200 K for 4.5 ps, cooled it to 1400 K in 9 ps and then to 100 K, and relaxed it. r²SCAN at 500 eV (PAW, Γ point, dipole correction) then relaxed it for up to 12 steps, towards 0.12 eV/Å. Atoms tagged 0 stayed where the potentials put them, and those tagged 2 moved as one body. The undoped stacks' and crystalline oxides' values were calculated beforehand in the DFT code, with the same PAW files. A threshold shift is the vacuum step of a blank, which is the same stack with a layer of HfO₂, less this stack's. The blank's layer has as many cations as this one. What HSE06 adds to the blank is taken from a blank with eight. No cell was tested for whether bonds still join the silica to the hafnia.", "check_against_measurements": "At this dose the method failed its check. With La, Al and Y, mean shifts from the blank were 0.37 V off, where predicting no shift gives 0.29, though the three came out in the measured order. From the stack with no layer, which wasn't the check's zero, they were 0.20 V off. The measured values were interpolated or scaled from other doses, and the other elements and quantities are unchecked at this one. No measured shift was compared for Ca. No measured shift was compared for Ce.", "limits": "There is no silicon channel, gate metal or fixed charge, and the layer was put at the interface by hand. The potentials have no explicit long-range electrostatics. PET-MAD's energies favour large dipoles more than r²SCAN's do, so it probably exaggerates differences between layers. The slab's free faces can set its gap. The melt's height is fixed by an assumed volume for each oxide, which the added thickness mostly repeats.", "note": "This is one small glass. Its step scatters from glass to glass by 0.6 to 1.2 V, depending on the layer, so only the mean of many is a prediction. A state's shares are as the DFT code divides it among the atoms, and another division would give other shares.", "zero_of_the_shifts": "The blank only adds HfO₂ to HfO₂, which should shift nothing, yet its vacuum step lies 0.41 ± 0.05 V from that of the stack with no layer, for an unknown cause. So the zero of these shifts is unsure by about that much, and those from the blank were mostly more negative than the measured ones.", "threshold_shift_of_all_cells_V": {"mean": -0.842, "standard_error": 0.06, "cells": 122, "mean_from_the_stack_with_no_layer": -0.416}, "r2SCAN": {"vacuum_step_hafnia_less_silica_eV": -0.758, "slab_gap_eV": 0.287, "highest_filled_state_shares": {"O": 0.93, "Si": 0.07, "Hf": 0.0, "Ca": 0.0, "Ce": 0.0}, "lowest_empty_state_shares": {"O": 0.03, "Si": 0.0, "Hf": 0.0, "Ca": 0.0, "Ce": 0.96}, "threshold_shift_V": -0.353, "largest_force_left_eV_per_angstrom": 0.058, "dopants": {"Ca": {"effective_coordination_number": 4.85, "oxygen_bond_angstrom": 2.348, "share_of_its_oxygens_on_Si": 0.76, "share_of_its_oxygens_on_Hf": 0.12}, "Ce": {"effective_coordination_number": 5.16, "oxygen_bond_angstrom": 2.231, "share_of_its_oxygens_on_Si": 0.44, "share_of_its_oxygens_on_Hf": 0.4}}, "Si_O_Si_bridges": 38, "oxygens_on_one_Si": 20, "O_O_bonds": 0}, "structure_from_the_learned_potentials": {"cell_angstrom": [10.5, 10.5, 30.0], "elements": "O O O Si O Si Si Si O O O O O O Si O Si Si O O O O O O Si O Si O O Si Si Si O Si O O O Si Si O O O O O O O O Si O O O Si O Si O O O O O O Si O Si O Si O Si O Si O Si O O O O O O O Hf O O O O O O Hf Hf Hf O Hf O Hf O O Hf O O O O O O O O O O Hf O O Hf O O O O Hf O Hf Hf O O O O Hf O Hf O O Hf O O O Hf Hf O O Hf Hf Hf Hf O Hf Hf O O Hf O Ca O O O O Ce Ce O O O O Ce Ca O O O Ce O O Ca Ce O Ca Ca O Ce O O Ca", "tags": "101000111111111001111000110001010101111100111011101011100000001001110000112112112122122211111222121211211222112211112222212112211111212222212221111111111111111111111111111111", "positions_angstrom": [[1.713, 6.411, 14.783], [4.009, 0.845, 5.736], [2.373, 0.83, 16.615], [4.506, 9.771, 5.851], [3.148, 3.468, 6.204], [2.521, 4.906, 6.8], [1.534, 3.467, 10.874], [7.979, 3.172, 8.418], [3.508, 0.759, 13.17], [9.237, 7.522, 12.619], [0.496, 7.363, 17.21], [1.11, 0.266, 11.823], [0.052, 2.793, 10.71], [5.731, 9.478, 19.238], [2.512, 1.029, 11.946], [4.399, 2.02, 8.096], [7.486, 9.611, 6.042], [3.81, 2.166, 9.61], [2.327, 2.695, 12.098], [4.077, 8.791, 11.26], [6.802, 8.108, 11.553], [7.993, 0.663, 5.901], [10.472, 0.589, 6.286], [8.596, 8.468, 5.628], [5.646, 9.286, 11.248], [8.363, 6.329, 10.439], [9.773, 7.464, 6.184], [3.448, 8.718, 5.14], [9.188, 4.302, 8.314], [5.222, 3.721, 16.077], [3.411, 1.947, 6.799], [8.426, 7.714, 11.244], [0.634, 7.739, 5.295], [2.93, 2.271, 17.066], [2.069, 1.305, 7.457], [3.321, 2.266, 18.705], [2.061, 7.604, 12.389], [7.232, 0.353, 13.408], [2.549, 7.554, 13.995], [6.772, 3.284, 7.484], [2.666, 6.396, 6.092], [0.243, 10.16, 8.681], [9.355, 8.726, 10.236], [2.551, 3.212, 9.618], [1.13, 4.994, 11.177], [9.349, 5.873, 6.111], [5.95, 9.857, 9.766], [2.761, 7.81, 10.932], [1.492, 8.155, 9.896], [8.902, 1.745, 8.18], [3.288, 0.879, 10.456], [9.834, 4.478, 6.825], [3.554, 6.563, 10.265], [6.136, 3.919, 10.486], [7.622, 3.304, 10.083], [1.863, 9.152, 6.98], [10.144, 7.732, 7.761], [6.03, 9.548, 5.27], [9.42, 3.087, 6.02], [0.948, 4.583, 6.974], [9.185, 1.55, 6.579], [3.348, 5.159, 8.157], [4.501, 6.093, 9.026], [7.209, 9.273, 7.605], [2.166, 7.961, 5.866], [5.594, 5.022, 9.475], [0.086, 8.558, 9.125], [6.204, 4.49, 11.993], [1.078, 0.036, 7.341], [4.611, 9.432, 7.449], [5.838, 8.989, 8.403], [5.655, 7.423, 8.792], [3.266, 5.855, 19.028], [8.588, 2.421, 19.124], [1.738, 4.146, 24.808], [3.076, 7.74, 17.2], [8.379, 4.113, 21.064], [4.177, 0.637, 24.858], [9.769, 0.65, 19.358], [0.599, 4.119, 21.221], [1.773, 2.399, 22.851], [8.534, 7.486, 17.256], [1.737, 0.646, 24.804], [6.99, 7.64, 24.808], [0.575, 0.609, 21.105], [5.614, 4.14, 23.334], [0.366, 4.142, 23.332], [8.283, 5.889, 24.432], [5.726, 7.594, 17.284], [7.235, 2.368, 20.723], [8.454, 7.586, 20.679], [1.968, 5.983, 20.711], [0.592, 5.743, 19.193], [4.18, 4.139, 24.858], [5.614, 0.638, 23.336], [9.427, 0.642, 24.86], [3.117, 0.721, 20.958], [1.775, 9.39, 22.85], [8.517, 9.443, 19.008], [9.43, 4.141, 24.858], [5.75, 2.394, 19.284], [0.688, 7.608, 21.181], [9.746, 2.394, 23.042], [4.653, 4.659, 17.281], [9.513, 5.01, 16.169], [8.281, 9.388, 24.434], [9.751, 9.394, 23.044], [4.498, 2.388, 23.045], [7.216, 9.306, 20.672], [3.105, 4.057, 20.764], [7.024, 5.891, 22.849], [9.749, 5.891, 23.039], [5.989, 7.641, 21.243], [4.627, 4.186, 19.439], [8.511, 5.642, 19.045], [9.785, 4.059, 19.627], [8.28, 2.391, 24.435], [4.499, 9.388, 23.042], [7.026, 9.385, 22.851], [6.989, 4.143, 24.805], [1.739, 7.639, 24.802], [4.584, 0.65, 19.607], [1.775, 5.887, 22.846], [9.669, 7.554, 18.976], [4.963, 4.369, 14.587], [4.5, 5.888, 23.042], [0.363, 0.644, 23.335], [5.834, 0.65, 21.216], [3.169, 7.706, 20.645], [5.834, 4.157, 21.168], [1.935, 9.348, 20.684], [1.912, 2.38, 20.716], [9.431, 7.639, 24.855], [3.226, 9.66, 18.961], [0.366, 7.64, 23.33], [5.618, 7.638, 23.335], [3.03, 5.888, 24.43], [3.029, 2.39, 24.433], [4.179, 7.638, 24.859], [7.218, 5.938, 20.789], [3.031, 9.387, 24.432], [7.023, 2.389, 22.852], [6.986, 0.639, 24.805], [4.33, 7.842, 18.803], [9.943, 8.837, 15.27], [4.423, 9.861, 14.606], [10.032, 0.323, 17.306], [5.048, 2.7, 10.568], [4.186, 7.448, 13.973], [6.863, 10.028, 14.764], [9.451, 4.747, 11.398], [6.97, 5.987, 17.257], [7.001, 1.937, 13.692], [6.815, 3.718, 16.332], [8.629, 0.088, 12.621], [4.38, 2.314, 16.194], [5.921, 6.138, 13.508], [4.918, 2.605, 13.041], [0.566, 9.26, 19.161], [5.841, 5.884, 19.287], [7.255, 6.469, 14.938], [2.093, 5.793, 17.081], [5.929, 10.396, 12.385], [2.2, 9.019, 14.615], [8.128, 9.596, 16.634], [1.238, 9.486, 16.857], [2.063, 3.604, 16.787], [8.511, 3.222, 15.003], [9.648, 0.797, 10.581], [0.58, 2.426, 19.235], [9.696, 6.7, 15.156], [8.321, 0.61, 20.88], [9.1, 4.618, 13.348], [0.044, 9.379, 13.179]]}, "structure_after_r2SCAN": {"cell_angstrom": [10.5, 10.5, 30.0], "elements": "O O O Si O Si Si Si O O O O O O Si O Si Si O O O O O O Si O Si O O Si Si Si O Si O O O Si Si O O O O O O O O Si O O O Si O Si O O O O O O Si O Si O Si O Si O Si O Si O O O O O O O Hf O O O O O O Hf Hf Hf O Hf O Hf O O Hf O O O O O O O O O O Hf O O Hf O O O O Hf O Hf Hf O O O O Hf O Hf O O Hf O O O Hf Hf O O Hf Hf Hf Hf O Hf Hf O O Hf O Ca O O O O Ce Ce O O O O Ce Ca O O O Ce O O Ca Ce O Ca Ca O Ce O O Ca", "tags": "101000111111111001111000110001010101111100111011101011100000001001110000112112112122122211111222121211211222112211112222212112211111212222212221111111111111111111111111111111", "positions_angstrom": [[1.693, 6.119, 14.553], [4.009, 0.845, 5.736], [2.576, 0.348, 16.258], [4.506, 9.771, 5.851], [3.148, 3.468, 6.204], [2.521, 4.906, 6.8], [1.454, 3.432, 10.792], [7.981, 3.16, 8.378], [3.38, 0.671, 13.077], [9.146, 7.248, 12.442], [0.515, 6.933, 16.971], [0.999, 0.19, 11.74], [-0.027, 2.774, 10.604], [5.74, 9.042, 18.892], [2.389, 0.972, 11.866], [4.399, 2.02, 8.096], [7.486, 9.611, 6.042], [3.755, 2.142, 9.581], [2.197, 2.631, 12.023], [4.013, 8.764, 11.185], [6.741, 8.064, 11.48], [7.993, 0.663, 5.901], [10.472, 0.589, 6.286], [8.596, 8.468, 5.628], [5.579, 9.241, 11.206], [8.24, 6.29, 10.222], [9.773, 7.464, 6.184], [3.448, 8.718, 5.14], [9.188, 4.302, 8.314], [5.261, 3.364, 15.796], [3.411, 1.947, 6.799], [8.333, 7.62, 11.102], [0.634, 7.739, 5.295], [2.998, 1.839, 16.702], [2.069, 1.305, 7.457], [3.368, 1.827, 18.33], [1.988, 7.486, 12.262], [7.185, 0.184, 13.34], [2.517, 7.31, 13.839], [6.791, 3.279, 7.43], [2.666, 6.396, 6.092], [0.243, 10.16, 8.681], [9.345, 8.681, 10.215], [2.511, 3.196, 9.567], [1.068, 4.967, 11.064], [9.349, 5.873, 6.111], [5.927, 9.867, 9.755], [2.74, 7.752, 10.851], [1.501, 8.121, 9.809], [8.902, 1.745, 8.18], [3.214, 0.848, 10.397], [9.834, 4.478, 6.825], [3.577, 6.506, 10.255], [6.127, 3.856, 10.401], [7.598, 3.225, 10.022], [1.863, 9.152, 6.98], [10.144, 7.732, 7.761], [6.03, 9.548, 5.27], [9.42, 3.087, 6.02], [0.948, 4.583, 6.974], [9.185, 1.55, 6.579], [3.348, 5.159, 8.157], [4.519, 6.077, 9.002], [7.209, 9.273, 7.605], [2.166, 7.961, 5.866], [5.601, 4.988, 9.422], [0.08, 8.558, 9.107], [6.287, 4.405, 11.905], [1.078, 0.036, 7.341], [4.611, 9.432, 7.449], [5.838, 8.989, 8.403], [5.655, 7.423, 8.792], [3.296, 5.394, 18.76], [8.586, 1.958, 18.833], [1.709, 3.663, 24.499], [3.088, 7.253, 16.928], [8.372, 3.639, 20.764], [4.148, 0.154, 24.549], [9.763, 0.202, 19.115], [0.581, 3.651, 20.916], [1.744, 1.917, 22.542], [8.554, 7.085, 17.029], [1.708, 0.163, 24.495], [6.961, 7.158, 24.5], [0.564, 0.144, 20.818], [5.586, 3.658, 23.026], [0.338, 3.66, 23.023], [8.254, 5.406, 24.123], [5.723, 7.109, 17.013], [7.224, 1.907, 20.428], [8.42, 7.146, 20.417], [1.969, 5.498, 20.411], [0.651, 5.218, 18.855], [4.151, 3.656, 24.55], [5.586, 0.156, 23.026], [9.399, 0.159, 24.551], [3.106, 0.266, 20.628], [1.746, 8.908, 22.541], [8.53, 8.998, 18.754], [9.402, 3.658, 24.549], [5.764, 1.918, 18.972], [0.639, 7.109, 20.819], [9.717, 1.911, 22.733], [4.633, 4.189, 17.033], [9.488, 4.625, 16.046], [8.252, 8.906, 24.125], [9.722, 8.911, 22.736], [4.469, 1.906, 22.736], [7.183, 8.858, 20.378], [3.093, 3.566, 20.452], [6.996, 5.409, 22.54], [9.72, 5.409, 22.73], [5.945, 7.175, 20.903], [4.628, 3.7, 19.15], [8.555, 5.218, 18.805], [9.784, 3.592, 19.329], [8.251, 1.908, 24.126], [4.471, 8.905, 22.733], [6.997, 8.903, 22.542], [6.961, 3.66, 24.496], [1.71, 7.157, 24.493], [4.576, 0.188, 19.283], [1.747, 5.405, 22.537], [9.699, 7.125, 18.777], [4.977, 4.154, 14.384], [4.471, 5.406, 22.733], [0.335, 0.162, 23.026], [5.81, 0.164, 20.897], [3.141, 7.238, 20.365], [5.821, 3.672, 20.868], [1.951, 8.887, 20.39], [1.892, 1.912, 20.439], [9.402, 7.156, 24.546], [3.223, 9.182, 18.662], [0.338, 7.157, 23.021], [5.589, 7.156, 23.026], [3.002, 5.405, 24.122], [3.001, 1.908, 24.124], [4.151, 7.155, 24.55], [7.219, 5.47, 20.505], [3.002, 8.905, 24.124], [6.994, 1.907, 22.543], [6.958, 0.157, 24.496], [4.357, 7.376, 18.522], [9.958, 8.472, 15.056], [4.202, 9.952, 14.686], [10.07, -0.098, 17.058], [5.008, 2.672, 10.529], [4.143, 7.17, 13.774], [6.783, 9.865, 14.681], [9.389, 4.751, 11.275], [7.055, 5.533, 17.038], [7.033, 1.783, 13.562], [6.846, 3.36, 16.062], [8.566, -0.143, 12.55], [4.455, 1.923, 15.784], [5.895, 5.984, 13.395], [4.936, 2.36, 12.889], [0.567, 8.826, 18.893], [5.873, 5.375, 18.992], [7.312, 6.155, 14.736], [2.113, 5.337, 16.841], [5.844, 10.353, 12.334], [2.192, 8.756, 14.487], [8.104, 9.195, 16.415], [1.219, 9.052, 16.632], [2.091, 3.126, 16.379], [8.617, 2.924, 14.793], [9.56, 0.767, 10.557], [0.59, 1.96, 18.939], [9.73, 6.322, 14.97], [8.309, 0.158, 20.611], [9.225, 4.448, 13.248], [-0.007, 9.123, 12.991]]}, "run_times": ["melt and quench of 2 cells with the learned potential PET-MAD, 64 runs (174 atoms): 2,897 to 6,172 s each on 4 vCPUs (AMD EPYC, Intel Xeon).", "r²SCAN relaxation, 128 runs (174 atoms): 492 to 6,508 s each on 16 vCPUs (AMD EPYC, Intel Xeon).", "HSE06 single point, 3 runs (174 atoms): 1,021 to 1,399 s each on 16 vCPUs (Intel Xeon)."]}